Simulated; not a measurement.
{"material": "amorphous Si₁₂Ge₉Te₆₀Se₁₉", "family": "selector and phase-change alloys", "design": {"base": "Te", "second": "Ge", "second_percent": 9, "third": "Se", "third_percent": 19, "fourth": "Si", "fourth_percent": 12}, "nominal_atomic_percent": {"Ge": 9.0, "Se": 19.0, "Si": 12.0, "Te": 60.0}, "method": "One cell of this glass, which learned potentials quenched from the melt and DFT then relaxed. One cell's values scatter about the glass's. The melts were cooled under a load, which was chosen to bring six trial glasses near their measured densities. So fast a quench leaves more disorder than a real glass has, and the composition may really crystallise or unmix. VASP then calculated the cells in r²SCAN+rVV10 at one k-point, without spin. A cell counts as relaxed if no force is over 0.15 eV/Å. A learned potential proposes how the ions follow a strain or a field, and directions in which it slides are pinned. That can leave one cell's modulus a fifth too high. The moduli are Voigt's averages, an upper bound. Neighbours are counted within 0.4 Å of the sum of their covalent radii but not across four-membered rings, and their means are over the atoms. The mean bond length averages each kind of bond's median. The formation energy is from the elements' crystals and molecules, whose runs had their own cutoff and k-meshes, with no correction. The electrons' responses are plain r²SCAN's. The spectrum is of independent electrons on a finer mesh, with the empty bands raised by HSE06's shift. Tauc's line is fitted where α is 100,000 to 400,000 per cm. The index is at 1550 nm, from that spectrum alone. The index leaves out the defects' absorption, below the Tauc gap or under 0.25 eV in r²SCAN. A nearly gapless cell's index can be a fifth from the others'.", "check_against_measurements": {"summary": "Against measurements on chalcogenide films and glasses, this method's mean error, and its root-mean-square error in a change, were: density 3% low and 4% (32 cases, and 1 with no value); Young's modulus 14% low and 20% (32 cases); index 7% high and 11% (18 cases); dielectric constant κ 4% high and 24% (8 cases, and 2 with no value); Tauc gap 22% low and 29% (27 cases). Over amorphous materials of all sorts, they were 1% high and 2% for 50 bond lengths, and 1% high and 13% for 53 coordination numbers. Between like materials the Tauc gap did no better than predicting no change. There were too few cases to judge dielectric constant κ. No formation energy or thermal conductivity was compared.", "properties": {"density": {"bar": "met", "least_change_taken_as_resolved": "10%"}, "Young's modulus": {"bar": "missed, with an error in a change of 20%, against a bar of 13% and 44% for predicting no change", "least_change_taken_as_resolved": "22%"}, "refractive index": {"bar": "missed, with an error in a change of 11%, against a bar of 3.5% and 22% for predicting no change", "least_change_taken_as_resolved": "13%"}, "mean bond length": {"bar": "missed, with an error in a change of 2.7% among films, against a bar of 2% and 22% for predicting no change", "least_change_taken_as_resolved": "4%"}, "mean coordination number": {"bar": "missed, with an error in a change of 13% (15% among films), against a bar of 10% and 69% for predicting no change", "least_change_taken_as_resolved": "17%"}}, "failed": {"Tauc gap, between like materials": "an error in a change of 29%, against a bar of 9% and 24% for predicting no change"}}, "atoms_in_the_cell": {"Ge": 9, "Se": 19, "Si": 12, "Te": 60}, "density_g_per_cm3": 4.901, "youngs_modulus_gpa": 17.528, "mean_coordination": 2.48, "mean_bond_length_angstrom": 2.572, "formation_energy_ev_per_atom": -0.043, "refractive_index": 4.02, "tauc_gap_ev": 0.606, "bulk_modulus_gpa": 14.175, "shear_modulus_gpa": 6.773, "hse06_gap_between_levels_at_gamma_ev": 0.341, "failures": ["It gave no response to a field. Its gap in r²SCAN is under 0.25 eV, which is too narrow for a finite field."], "structure_from_the_learned_potential": {"cubic_cell_side_angstrom": 15.03, "positions_angstrom": {"Ge": [[7.537, 3.574, 7.892], [12.225, 8.174, 6.422], [10.617, 14.425, 11.927], [6.966, 8.316, 9.888], [9.377, 5.252, 14.381], [9.01, 3.151, 11.308], [13.993, 4.188, 5.173], [3.31, 0.48, 0.006], [11.914, 3.065, 0.892]], "Se": [[0.935, 11.381, 5.784], [1.261, 9.852, 2.333], [2.883, 6.561, 13.309], [0.562, 13.512, 2.642], [6.028, 2.486, 9.44], [2.518, 4.311, 10.592], [0.351, 3.932, 13.759], [8.98, 4.71, 9.359], [1.959, 14.941, 5.455], [5.23, 1.193, 5.962], [5.193, 6.768, 10.455], [3.613, 14.718, 9.086], [3.71, 0.943, 2.315], [0.189, 14.165, 8.363], [8.89, 7.867, 11.267], [13.192, 13.838, 5.41], [0.924, 0.476, 14.694], [0.569, 1.192, 11.083], [1.873, 2.658, 7.69]], "Si": [[0.297, 13.54, 6.153], [0.849, 3.022, 9.717], [7.381, 0.349, 6.025], [3.432, 7.86, 11.485], [1.667, 11.738, 3.621], [1.403, 2.009, 13.074], [1.975, 0.397, 7.67], [13.461, 12.862, 3.327], [8.352, 8.542, 13.381], [5.445, 0.693, 8.181], [1.33, 5.297, 12.269], [4.638, 9.858, 3.687]], "Te": [[4.131, 12.343, 3.754], [10.167, 7.685, 14.909], [11.467, 13.962, 2.188], [12.466, 8.661, 8.973], [12.431, 10.152, 12.687], [13.112, 5.304, 1.225], [4.519, 13.219, 14.65], [6.409, 10.892, 10.019], [9.369, 3.543, 1.289], [0.348, 5.966, 6.548], [13.703, 11.041, 8.806], [10.23, 10.797, 1.814], [0.574, 2.981, 3.495], [12.669, 1.471, 2.818], [0.828, 11.659, 14.39], [3.319, 8.319, 5.18], [9.109, 14.49, 14.075], [14.501, 8.117, 5.132], [11.11, 5.89, 6.712], [10.128, 12.104, 10.779], [10.822, 10.139, 5.402], [0.738, 12.57, 11.847], [7.114, 0.895, 12.925], [13.276, 10.404, 3.004], [13.009, 14.22, 12.963], [11.607, 12.866, 8.583], [12.119, 2.194, 13.418], [8.032, 11.015, 13.26], [13.087, 2.467, 6.957], [7.516, 10.949, 1.011], [5.804, 5.245, 6.819], [3.888, 2.311, 13.278], [6.956, 5.045, 13.428], [1.445, 8.16, 9.852], [3.755, 4.68, 1.354], [3.206, 11.636, 10.845], [9.252, 10.324, 7.663], [8.423, 7.482, 4.052], [11.961, 5.324, 3.94], [5.344, 13.853, 12.144], [13.617, 4.074, 9.175], [10.486, 1.228, 10.105], [5.653, 2.535, 2.0], [6.27, 7.525, 14.43], [7.344, 14.042, 8.191], [2.562, 4.947, 3.772], [6.538, 5.54, 4.179], [14.526, 6.652, 11.275], [3.998, 8.985, 7.76], [9.003, 2.246, 6.189], [5.366, 11.442, 7.489], [3.937, 9.91, 12.832], [7.872, 7.883, 7.496], [3.707, 9.001, 1.545], [7.924, 13.701, 4.284], [14.676, 9.193, 13.983], [8.087, 0.537, 2.276], [7.114, 10.018, 4.116], [11.821, 12.112, 14.582], [11.098, 4.656, 12.466]]}}, "structure_relaxed_by_dft": {"cubic_cell_side_angstrom": 15.092, "positions_angstrom": {"Ge": [[7.505, 3.685, 7.985], [12.312, 8.231, 6.499], [10.635, 14.54, 11.948], [7.062, 8.512, 9.939], [9.338, 5.314, 14.711], [8.969, 3.113, 11.431], [13.96, 4.222, 5.276], [3.152, 0.546, 0.059], [11.83, 2.987, 1.038]], "Se": [[0.961, 11.332, 5.779], [1.406, 9.612, 2.532], [3.008, 6.616, 13.225], [0.621, 13.346, 2.524], [5.886, 2.521, 9.365], [2.617, 4.264, 10.558], [0.197, 4.048, 13.5], [8.798, 4.806, 9.601], [2.046, 14.922, 5.393], [5.458, 1.03, 5.859], [5.432, 6.82, 10.471], [3.782, 14.586, 8.931], [3.475, 1.031, 2.381], [0.327, 14.122, 8.349], [9.009, 8.076, 11.296], [13.368, 13.89, 5.38], [0.778, 0.509, 14.639], [0.729, 1.091, 11.08], [1.943, 2.553, 7.665]], "Si": [[0.402, 13.519, 6.131], [0.965, 2.921, 9.709], [7.674, 0.431, 6.09], [3.621, 7.884, 11.394], [1.735, 11.642, 3.626], [1.33, 2.072, 13.076], [2.091, 0.297, 7.621], [13.584, 12.83, 3.337], [8.437, 8.747, 13.405], [5.542, 0.669, 8.112], [1.42, 5.384, 12.138], [4.744, 9.736, 3.643]], "Te": [[4.198, 12.224, 3.741], [10.269, 7.804, 14.906], [11.571, 13.96, 2.164], [12.478, 8.787, 9.041], [12.3, 10.054, 12.789], [12.905, 5.292, 1.419], [4.48, 13.41, 14.866], [6.071, 11.016, 10.03], [9.266, 3.429, 1.501], [0.327, 5.937, 6.676], [13.759, 11.187, 8.806], [10.308, 10.928, 1.822], [0.489, 3.161, 3.521], [12.805, 1.415, 2.874], [0.779, 10.661, 14.487], [3.522, 8.273, 5.294], [8.992, 14.795, 13.979], [14.555, 8.035, 5.152], [11.063, 6.044, 7.026], [10.21, 12.195, 10.787], [11.052, 10.254, 5.358], [15.033, 11.478, 11.97], [6.995, 0.905, 12.564], [13.216, 10.363, 3.15], [13.04, 14.372, 12.989], [11.631, 12.963, 8.539], [12.092, 2.234, 13.603], [8.15, 11.239, 13.318], [13.163, 2.42, 7.047], [7.663, 11.313, 0.936], [5.808, 5.287, 6.775], [3.793, 2.401, 13.438], [6.885, 5.212, 13.75], [1.816, 8.047, 9.576], [3.665, 4.861, 1.424], [2.601, 11.751, 10.99], [9.319, 10.373, 7.69], [8.483, 7.455, 3.867], [11.837, 5.346, 4.106], [5.117, 13.895, 12.265], [13.769, 3.969, 9.235], [10.624, 1.358, 10.193], [5.341, 2.71, 2.025], [6.291, 7.83, 14.417], [7.624, 14.296, 8.357], [2.4, 5.24, 3.834], [6.636, 5.488, 4.16], [14.866, 6.956, 11.102], [4.516, 9.361, 7.625], [9.101, 2.465, 6.316], [6.034, 11.765, 7.317], [4.091, 10.078, 12.621], [7.971, 7.983, 7.531], [3.727, 8.977, 1.464], [8.556, 13.902, 4.442], [13.884, 8.75, 14.643], [8.239, 0.594, 2.328], [7.187, 9.959, 4.155], [11.851, 12.324, 14.723], [10.958, 4.702, 12.675]]}}, "run_times": ["melt and quench on a learned NEP in LAMMPS, and an anneal on PET-MAD-S 1.6, 6 runs (100 atoms): 1,067 to 1,116 s each on 4 vCPUs (AMD EPYC).", "r²SCAN+rVV10 relaxation in VASP, 6 runs (100 atoms): 780 to 1,522 s each on 16 vCPUs (AMD EPYC).", "r²SCAN response to a field in VASP, 3 runs (100 atoms): 6,301 to 13,716 s each on 16 vCPUs (AMD EPYC).", "r²SCAN+rVV10 force constants in VASP, 2 runs (100 atoms): 661 to 1,062 s each on 16 vCPUs (AMD EPYC).", "r²SCAN+rVV10 elastic constants in VASP, 6 runs (100 atoms): 1,237 to 1,712 s each on 16 vCPUs (AMD EPYC).", "HSE06 levels in VASP, 4 runs (100 atoms): 228 to 284 s each on 16 vCPUs (AMD EPYC).", "r²SCAN optical spectrum in VASP, 4 runs (100 atoms): 648 to 1,608 s each on 16 vCPUs (AMD EPYC, Intel Xeon).", "r²SCAN response to a field in VASP, with no result: 74 s on 16 vCPUs (Intel Xeon)."]}